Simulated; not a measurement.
{"formula": "HfTa5Ru6", "space_group": "Cmmm", "property": "plasma frequency and Fermi velocity", "method": {"name": "r²SCAN", "program": "The DFT code and BoltzTraP2 26.3.1", "known_error": "In our tests on 28 metals, its plasma frequencies missed the measured ones by 13% in the median and were mostly too high, most of all in the magnets Fe and FeSn, at 1.7 and 2.6 times the measured."}, "notes": ["BoltzTraP2 interpolated the bands from 9546 irreducible k-points. The sums over the Fermi surface are at 300 K, without spin–orbit coupling. The plasma frequency is Drude's, unscreened. All electrons are taken to have one mean free path λ, which isn't calculated. Correlations that make electrons heavier are left out."], "values": {"plasma_frequency_eV": 4.34, "rms_fermi_velocity_1e5_m_per_s": 3.46, "resistivity_times_mean_free_path_1e-16_ohm_m2": 10.3, "lowest_plasma_frequency_eV": 3.68, "highest_plasma_frequency_eV": 5.2, "resistivity_times_mean_free_path_along_best_axis_1e-16_ohm_m2": 6.69, "resistivity_times_mean_free_path_along_worst_axis_1e-16_ohm_m2": 15.2}, "structure": {"cell": {"a": 4.363, "b": 13.075, "c": 6.713}, "sites": [["Hf", "2a", 0, 0, 0], ["Ta", "2d", 0, 0, 0.5], ["Ta", "4i", 0, 0.3262, 0], ["Ta", "4j", 0, 0.3347, 0.5], ["Ru", "4l", 0, 0.5, 0.2552], ["Ru", "8n", 0, 0.168, 0.2681]], "relaxed_in": "r²SCAN", "starting_structure": "a calculated one from the Alexandria database"}, "ground_state": {"method": "r²SCAN", "program": "dft", "energy_above_hull_meV_per_atom": 75, "magnetic_order": "none"}, "notes_on_the_results": {"notes": ["The plasma frequency is 5.20 eV along c, 3.97 along a and 3.68 along b, with a root mean square of 4.34. On their own k-mesh, these sums have 0.96 states per eV and atom at the Fermi level.", "The resistivity times λ is 6.69 × 10⁻¹⁶ Ω m² along c, 13.2 along a and 15.2 along b, with a harmonic mean of 10.3."]}, "run_times": {"this_property": ["r²SCAN single point with band energies, 24 runs (12 atoms, 216 k-points): from 9 s (bands at 83 k-points) to 63 s (bands at 954 k-points) on 16 vCPUs, summing to 9.6 min.", "BoltzTraP2, band interpolation and Boltzmann transport, 4 runs (12 atoms, 10 bands): from 7 s (83 irreducible k-points) to 18 s (1,222 irreducible k-points) on 4 vCPUs (AMD EPYC), summing to 42 s.", "BoltzTraP2, band interpolation and Boltzmann transport, 2 runs (12 atoms, 10 bands): 45 s (3,381 irreducible k-points) and 4.8 min (9,546 irreducible k-points) on 32 vCPUs.", "Together these used 5.6 vCPU-hours."]}}